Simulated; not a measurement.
{"property": "formation energy and charge levels of a defect in a 2D semiconductor or insulator", "host": "monolayer ZrNCl (β)", "formula": "ZrNCl", "defect": "N on a site of Cl", "symbol": "N_Cl", "series": ["Atoms on a site of Cl, in monolayer ZrNCl, with what is put in changing", "Monolayers with N on the site of an anion, with the host changing"], "method": "Plane-wave PAW DFT in our DFT code, on a free-standing monolayer that repeats only in its plane, with no symmetry and no vibrations. r²SCAN+rVV10 made 76 rough relaxations in a cell of 72 sites at one k-point, from different sites, remade bonds, random moves and net spins, and from the lowest neutral shapes among 120 relaxations in the learned potential PET-MAD and in another. r²SCAN+rVV10 relaxed the lowest few at each charge in the main cell of 162 sites at Γ, and HSE06, which has no dispersion here, relaxed the lowest few of those, and each charge's shape at the next. r²SCAN+rVV10 also tried HSE06's lowest. rev-vdW-DF2 relaxed only r²SCAN+rVV10's lowest, or failing that HSE06's. Each of these three functionals has its own lattice, which is held. Forces were brought under 0.025 eV/Å. The charges from −2 to +2 were tried. The screened hybrid is a single point on HSE06's structure. It is r²SCAN with a share of exact exchange that follows the sheet's calculated screening, from 16% at short range to 100% at long range. Spin–orbit coupling is only in the values that name it, which are single points with any moment along the normal. Each listed charge's lowest state in the main cell was tested by our DFT code's search for lower electronic states. A charged cell is corrected to a lone defect by our own form of the dielectric-slab correction (after Komsa and others, Phys. Rev. X 4, 031044), with r²SCAN+rVV10's static polarisabilities and the far atoms' potentials. The large cell has 288 sites.", "lab_check_and_known_error": "This kind missed its lab check for levels, sites and ionisation energies, and passed it for the type of doping. The levels were measured by tunnelling in Mo and W dichalcogenides on substrates, while these sheets are free, and are themselves uncertain by 0.1 to 0.35 eV. With spin–orbit shifts added, HSE06's one-electron levels missed 21 measured depths by 0.30 eV on average (14% of the gap, against a mark of 10%), mostly by being shallower, and ordered 87% of clearly different pairs rightly. Its charge transition levels missed 12 by 0.29 eV (15%), the screened hybrid's by 0.27 (14%), and both ordered only 55% rightly. HSE06 had the measured type of doping in 24 of 26 cases, and the site, shape or spin in 10 of 14, some of them measured on thicker crystals, and two hosts' ionisation energies missed by 3% on average. Before doubtful measurements were set aside those were 25 of 29, 10 of 15 and, for three hosts, 6%. No formation energy was checked against a measurement. In r²SCAN+rVV10, and mostly in Mo and W dichalcogenides, a cell about twice as large moved formation energies and levels by 0.02 eV on average (under 1% of the mean energy or gap), though a shallow carrier's can move by 0.2. In that functional VASP repeated 49 formation energies to 0.02 eV on average (0.7% of their mean size), and 99 levels to under 0.01 eV (0.3% of the gap). In 59 cases from across this kind, a search with three times the starts found an HSE06 state that was over 0.1 eV lower (4% of a typical gap) at 10 of 195 charges, by up to 0.85 eV, though at none in a Mo or W dichalcogenide.", "definitions": "A defect counts as named while its guests stay near their sites and no other atom leaves its own by most of a bond. Other defects of the same atoms, such as swaps, weren't searched in full. Charge transition levels are thermodynamic, between the lowest shapes and spins found at each charge, and include the weakly screened energy of charging a sheet in vacuum. Of the band gaps, only the screened hybrid's and G₀W₀'s have that energy too, so a level just beyond another method's edge (a negative depth) can be inside a free sheet's gap. The screened hybrid's depths can be a few tenths of an eV too large, as its gap is mostly wider than G₀W₀'s and lacks spin–orbit coupling. A substrate or a dielectric would narrow the gap, and make donors and acceptors shallower. A carrier spreads over the cell if its mean weight on the outer half of the atoms is over 60% of that on all. A charge that is only such a carrier isn't counted, and a method that doesn't hold a charge has no value for its levels. A defect that is positive at mid-gap acts as a donor, and one that is negative as an acceptor, while a neutral one may still be a deep trap. There two charges are given where a level lies within 0.1 eV, and a neutral defect's spread carrier counts as given up. The screening length is 2π times the in-plane polarisability. One-electron levels are Kohn–Sham eigenvalues above that method's valence band, aligned by the far atoms with no charge correction. They're among the ten bands on either side of the last filled one, less those that spread over the cell. Without spin or spin–orbit coupling each holds two electrons. HSE06's solid reservoirs have r²SCAN+rVV10's cells, which are scaled to its own minimum unless they hold layers, chains or molecules. In a limit that is rich in one of the host's elements, the monolayer sets the other's, and no further compound is considered. A method in which the monolayer is unstable against its elements has no such limits. Heights count from the bent sheet, and nearest atoms are in Å from the defect's middle, with z along the normal. Moments are Hirshfeld's. A small v is a vacancy.", "notes": [], "host_values": {"lattice_constants_Å": {"HSE06": [3.604], "r²SCAN+rVV10": [3.604], "rev-vdW-DF2": [3.609]}, "bonds_in_HSE06_Å": {"Zr–N": [2.13, 2.15], "Zr–Cl": [2.75]}, "band_gap_eV": {"HSE06": 2.89, "screened hybrid": 3.88, "r²SCAN+rVV10": 2.19, "rev-vdW-DF2": 1.91, "r²SCAN+rVV10 with spin–orbit coupling": 2.19, "G₀W₀ from r²SCAN, on HSE06's structure": 3.54}, "valence_band_from_the_vacuum_eV": {"HSE06": -7.43, "screened hybrid": -7.97, "r²SCAN+rVV10": -6.95, "rev-vdW-DF2": -6.88, "r²SCAN+rVV10 with spin–orbit coupling": -6.95}, "static_screening_length_in_r²SCAN+rVV10_Å": 63.2, "carriers_trapped_by_the_perfect_sheet": {"about": "In the same cells and methods, the sheet with no defect was searched for a pair of holes or of electrons that traps itself, from joined atoms and broken bonds, and in HSE06 for a single carrier, from a few distortions. A positive depth means that they are lower trapped than in the band, and a negative one that the state is metastable. No barrier to trapping was calculated, and none of this was checked against a measurement.", "states": [{"carriers": "two holes", "structure_in_HSE06": "Of the host's atoms, these have drawn together: N–N from 2.69 to 1.55 Å.", "transition": "(+2/0)", "above_the_valence_band_eV": {"HSE06": -0.13, "screened hybrid": 0.3, "r²SCAN+rVV10": -0.67}}]}, "formation_energy_eV_per_formula_unit": {"HSE06": -5.98, "r²SCAN+rVV10": -6.49, "rev-vdW-DF2": -5.94}}, "formation_energy_when_neutral_eV": {"from N₂ gas and Cl₂ gas": {"HSE06": 4.62, "r²SCAN+rVV10": 4.86, "rev-vdW-DF2": 4.55, "r²SCAN+rVV10 in the large cell": 4.86}}, "charge_with_the_Fermi_level_at_mid_gap": {"HSE06": "+1 or 0", "screened hybrid": "+1 or 0", "r²SCAN+rVV10": "0", "rev-vdW-DF2": "0"}, "charges_stable_within_the_gap": {"HSE06": [2, 1, 0, -2], "screened hybrid": [2, 1, 0, -2]}, "charge_transition_levels": [{"transition": "(+2/+1)", "from_the_vacuum_eV": {"HSE06": -7.14, "screened hybrid": -7.28, "r²SCAN+rVV10": -7.17, "rev-vdW-DF2": -7.12, "r²SCAN+rVV10 with spin–orbit coupling": -7.17, "r²SCAN+rVV10 in the large cell": -7.2}, "above_the_valence_band_eV": {"HSE06": 0.29, "screened hybrid": 0.69, "r²SCAN+rVV10": -0.22, "rev-vdW-DF2": -0.24, "r²SCAN+rVV10 with spin–orbit coupling": -0.23, "r²SCAN+rVV10 in the large cell": -0.25}, "below_the_conduction_band_eV": {"HSE06": 2.6, "screened hybrid": 3.19, "r²SCAN+rVV10": 2.42, "rev-vdW-DF2": 2.15, "r²SCAN+rVV10 with spin–orbit coupling": 2.42, "r²SCAN+rVV10 in the large cell": 2.44}}, {"transition": "(+1/0)", "from_the_vacuum_eV": {"HSE06": -6.0, "screened hybrid": -6.01, "r²SCAN+rVV10": -6.02, "rev-vdW-DF2": -6.2, "r²SCAN+rVV10 with spin–orbit coupling": -6.02, "r²SCAN+rVV10 in the large cell": -6.02}, "above_the_valence_band_eV": {"HSE06": 1.43, "screened hybrid": 1.96, "r²SCAN+rVV10": 0.93, "rev-vdW-DF2": 0.68, "r²SCAN+rVV10 with spin–orbit coupling": 0.93, "r²SCAN+rVV10 in the large cell": 0.93}, "below_the_conduction_band_eV": {"HSE06": 1.46, "screened hybrid": 1.92, "r²SCAN+rVV10": 1.26, "rev-vdW-DF2": 1.23, "r²SCAN+rVV10 with spin–orbit coupling": 1.26, "r²SCAN+rVV10 in the large cell": 1.26}}, {"transition": "(0/-1)", "from_the_vacuum_eV": {"HSE06": -4.93, "screened hybrid": -5.18, "r²SCAN+rVV10": -5.2, "rev-vdW-DF2": -5.2, "r²SCAN+rVV10 with spin–orbit coupling": -5.2, "r²SCAN+rVV10 in the large cell": -5.19}, "above_the_valence_band_eV": {"HSE06": 2.5, "screened hybrid": 2.79, "r²SCAN+rVV10": 1.75, "rev-vdW-DF2": 1.68, "r²SCAN+rVV10 with spin–orbit coupling": 1.75, "r²SCAN+rVV10 in the large cell": 1.75}, "below_the_conduction_band_eV": {"HSE06": 0.39, "screened hybrid": 1.09, "r²SCAN+rVV10": 0.44, "rev-vdW-DF2": 0.23, "r²SCAN+rVV10 with spin–orbit coupling": 0.44, "r²SCAN+rVV10 in the large cell": 0.44}, "notes_on_the_results": {"caution": ["In HSE06 the charge -1 is never the lowest (negative U)."]}}, {"transition": "(-1/-2)", "from_the_vacuum_eV": {"HSE06": -5.64, "screened hybrid": -5.62, "r²SCAN+rVV10": -5.61, "rev-vdW-DF2": -5.71, "r²SCAN+rVV10 with spin–orbit coupling": -5.61, "r²SCAN+rVV10 in the large cell": -5.61}, "above_the_valence_band_eV": {"HSE06": 1.79, "screened hybrid": 2.35, "r²SCAN+rVV10": 1.34, "rev-vdW-DF2": 1.16, "r²SCAN+rVV10 with spin–orbit coupling": 1.34, "r²SCAN+rVV10 in the large cell": 1.33}, "below_the_conduction_band_eV": {"HSE06": 1.11, "screened hybrid": 1.54, "r²SCAN+rVV10": 0.86, "rev-vdW-DF2": 0.75, "r²SCAN+rVV10 with spin–orbit coupling": 0.86, "r²SCAN+rVV10 in the large cell": 0.86}, "notes_on_the_results": {"caution": ["In HSE06 the charge -1 is never the lowest (negative U)."]}}, {"transition": "(0/-2)", "from_the_vacuum_eV": {"HSE06": -5.29, "screened hybrid": -5.4, "r²SCAN+rVV10": -5.4, "rev-vdW-DF2": -5.46, "r²SCAN+rVV10 with spin–orbit coupling": -5.4, "r²SCAN+rVV10 in the large cell": -5.4}, "above_the_valence_band_eV": {"HSE06": 2.14, "screened hybrid": 2.57, "r²SCAN+rVV10": 1.54, "rev-vdW-DF2": 1.42, "r²SCAN+rVV10 with spin–orbit coupling": 1.54, "r²SCAN+rVV10 in the large cell": 1.54}, "below_the_conduction_band_eV": {"HSE06": 0.75, "screened hybrid": 1.31, "r²SCAN+rVV10": 0.65, "rev-vdW-DF2": 0.49, "r²SCAN+rVV10 with spin–orbit coupling": 0.65, "r²SCAN+rVV10 in the large cell": 0.65}}], "agreement_of_the_methods": "HSE06, r²SCAN+rVV10 and rev-vdW-DF2 agree on the sign of the formation energy from the elements, and span 0.31 eV, or 6% of the largest. HSE06, screened hybrid, r²SCAN+rVV10 and rev-vdW-DF2 agree on its charge at mid-gap, though a level lies close to there. From the vacuum, the 4 functionals' (+2/+1) levels span 0.16 eV, or 6% of HSE06's gap. From the vacuum, the 4 functionals' (+1/0) levels span 0.20 eV, or 7% of HSE06's gap. From the vacuum, the 4 functionals' (0/-1) levels span 0.27 eV, or 9% of HSE06's gap. From the vacuum, the 4 functionals' (-1/-2) levels span 0.10 eV, or 3% of HSE06's gap. From the vacuum, the 4 functionals' (0/-2) levels span 0.17 eV, or 6% of HSE06's gap.", "states": [{"charge": 2, "method": "HSE06", "net_spin_μB": 0, "structure": "One N lies 0.92 Å inwards and 0.85 Å sideways from a site of Cl, with 1 N at 1.24 Å and 2 Zr at 2.21 Å. From it, that site's other neighbours are 2 N at 2.92 Å and 1 Zr at 3.14 Å. Of the host's atoms, these have drawn apart: N–Zr from 2.15 to 2.99 Å.", "Bader_charges_e": ["N -0.51"], "one_electron_levels_in_the_gap_eV": {"HSE06": ["2.13: empty, 77% on N, 19% on Zr"], "r²SCAN+rVV10 with spin–orbit coupling": ["1.08 (×2): empty"]}, "charge_correction_eV": 3.46, "nearest_atoms": ["N 0.37 -0.21 2.24", "N 1.19 -0.69 1.43", "Zr -0.52 -2.05 1.39", "Zr 1.51 1.48 1.39", "Zr -2.22 1.28 1.30", "N -0.36 2.30 0.93", "N -2.17 -0.83 0.93", "Cl 1.42 -2.98 3.15", "Cl 3.29 0.26 3.15", "N 1.45 1.14 -0.74", "N -0.26 -1.83 -0.74", "Zr 3.29 -1.90 1.41", "Cl -2.17 3.31 3.11", "Cl -3.95 0.22 3.11", "Cl -2.22 -2.96 3.16", "Cl 1.45 3.40 3.16", "Zr 1.41 -0.81 -1.54", "N 3.31 2.37 0.88", "N -0.40 -4.05 0.88", "N -2.16 1.25 -0.81", "N 3.05 -1.76 -0.70"]}, {"charge": 1, "method": "HSE06", "net_spin_μB": 1, "structure": "One N lies 1.02 Å inwards and 1.06 Å sideways from a site of Cl, with 1 N at 1.37 Å and 2 Zr at 2.12 Å. From it, that site's other neighbours are 2 N at 3.04 Å and 1 Zr at 3.30 Å.", "largest_moments_μB": ["N 0.53", "N 0.23", "Zr 0.06"], "Bader_charges_e": ["N -0.73"], "one_electron_levels_in_the_gap_eV": {"HSE06": ["0.07: up, filled, 81% on N, 11% on Zr, 8% on Cl", "2.54: down, empty, 63% on N, 32% on Zr, 5% on Cl"], "r²SCAN+rVV10 with spin–orbit coupling": ["0.13: filled", "1.68: empty"]}, "charge_correction_eV": 0.87, "nearest_atoms": ["N 0.46 -0.26 2.12", "N 1.27 -0.73 1.13", "Zr 1.39 1.47 1.34", "Zr -0.58 -1.94 1.34", "Zr -2.30 1.33 1.27", "Cl 3.22 0.31 3.14", "Cl 1.34 -2.94 3.14", "N -0.47 2.36 0.91", "N -2.28 -0.77 0.91", "Zr 3.19 -1.84 1.42", "N 1.35 1.30 -0.79", "N -0.45 -1.82 -0.79", "Zr 1.31 -0.76 -1.30", "Cl -2.26 3.36 3.11", "Cl -4.04 0.28 3.11", "Cl 1.35 3.42 3.13", "Cl -2.29 -2.88 3.13", "N 3.22 2.41 0.87", "N -0.48 -3.99 0.87", "N 3.04 -1.76 -0.72"]}, {"charge": 0, "method": "HSE06", "net_spin_μB": 0, "structure": "One N lies 1.12 Å inwards and 1.00 Å sideways from a site of Cl, with 1 N at 1.49 Å and 2 Zr at 2.03 Å. From it, that site's other neighbours are 2 N at 3.02 Å and 1 Zr at 3.17 Å.", "Bader_charges_e": ["N -1.04"], "one_electron_levels_in_the_gap_eV": {"HSE06": ["0.79: filled, 79% on N, 17% on Zr, 5% on Cl"], "r²SCAN+rVV10 with spin–orbit coupling": ["0.79 (×2): filled"]}, "nearest_atoms": ["N 0.43 -0.25 2.01", "N 1.39 -0.80 1.01", "Zr -0.56 -1.88 1.33", "Zr 1.35 1.43 1.33", "Zr -2.24 1.29 1.25", "N -0.47 2.41 0.89", "N -2.32 -0.80 0.89", "Cl 1.38 -2.95 3.13", "Cl 3.25 0.28 3.13", "Zr 3.21 -1.86 1.41", "N -0.46 -1.83 -0.81", "N 1.35 1.31 -0.81", "Zr 1.34 -0.77 -1.22", "Cl -4.02 0.26 3.11", "Cl -2.24 3.35 3.11", "Cl 1.36 3.41 3.13", "Cl -2.27 -2.88 3.13", "N 3.24 2.39 0.86", "N -0.45 -4.00 0.86", "N 3.12 -1.80 -0.75", "N -2.22 1.28 -0.85"], "next_states_found": [{"higher_by_eV": {"HSE06": 1.2}, "net_spin_μB": 2, "structure": "One N lies 0.59 Å inwards and 0.33 Å sideways from a site of Cl, with 3 Zr at 2.27 (×2) and 2.72 Å. From it, that site's other neighbours are 3 N at 2.43 and 2.81 (×2) Å."}]}, {"charge": -1, "method": "HSE06", "net_spin_μB": 1, "structure": "One N lies 0.75 Å inwards from a site of Cl, with 3 Zr at 2.20 Å. From it, that site's other neighbours are 3 N at 2.67 Å.", "largest_moments_μB": ["N 0.73"], "Bader_charges_e": ["N -1.24"], "one_electron_levels_in_the_gap_eV": {"HSE06": ["0.15 (×2): down, filled, 77% on N, 14% on Zr, 9% on Cl", "2.00: down, empty, 72% on N, 24% on Zr"], "r²SCAN+rVV10 with spin–orbit coupling": ["0.01: filled", "0.17 (×2): filled", "1.14: empty"]}, "charge_correction_eV": 0.86, "nearest_atoms": ["N 0.00 0.00 2.33", "Zr 0.00 -1.96 1.33", "Zr 1.70 0.99 1.33", "Zr -1.70 0.99 1.33", "N 1.87 -1.08 0.77", "N -1.88 -1.08 0.77", "N 0.00 2.17 0.77", "Cl -1.77 3.11 3.10", "Cl 1.77 3.11 3.10", "Cl 1.80 -3.08 3.10", "Cl 3.57 -0.02 3.10", "Cl -3.58 -0.02 3.10", "Cl -1.81 -3.08 3.10", "N 0.00 -2.05 -0.87", "N 1.77 1.03 -0.87", "N -1.78 1.03 -0.87", "Zr 1.81 -1.04 -1.33", "Zr -1.82 -1.04 -1.33", "Zr 0.00 2.10 -1.33"]}, {"charge": -2, "method": "HSE06", "net_spin_μB": 0, "structure": "One N lies 0.85 Å inwards from a site of Cl, with 3 Zr at 2.06 Å. From it, that site's other neighbours are 3 N at 2.66 Å. Of the host's atoms, these have drawn together: Zr–Zr from 3.60 to 3.24 Å (×3).", "Bader_charges_e": ["N -1.60"], "one_electron_levels_in_the_gap_eV": {"HSE06": ["0.18 (×2): filled, 75% on N, 15% on Zr, 10% on Cl", "0.22: filled, 80% on N, 11% on Zr, 9% on Cl"], "r²SCAN+rVV10 with spin–orbit coupling": ["0.20 (×6): filled"]}, "charge_correction_eV": 3.48, "nearest_atoms": ["N 0.00 0.00 2.24", "Zr 0.00 -1.87 1.38", "Zr -1.62 0.94 1.38", "Zr 1.62 0.94 1.38", "N 0.00 2.23 0.78", "N 1.93 -1.11 0.78", "N -1.93 -1.11 0.78", "Cl -1.78 3.12 3.12", "Cl 1.81 -3.10 3.12", "Cl 1.78 3.12 3.12", "Cl -1.81 -3.10 3.12", "Cl 3.59 -0.02 3.12", "Cl -3.59 -0.02 3.12", "N 0.00 -2.03 -0.85", "N -1.76 1.02 -0.85", "N 1.76 1.02 -0.86", "Zr -1.81 -1.05 -1.31", "Zr 1.82 -1.05 -1.31", "Zr 0.00 2.10 -1.31"]}], "lowest_neutral_shapes_of_the_search": [{"method": "r²SCAN+rVV10, roughly, in the small cell", "above_the_lowest_eV": 0.0, "net_spin_μB": 0, "structure": "One N lies 1.10 Å inwards and 0.98 Å sideways from a site of Cl, with 1 N at 1.52 Å and 2 Zr at 2.04 Å. From it, that site's other neighbours are 2 N at 3.01 Å and 1 Zr at 3.13 Å."}, {"method": "r²SCAN+rVV10, roughly, in the small cell", "above_the_lowest_eV": 0.89, "net_spin_μB": 0, "structure": "One N lies 1.06 Å inwards and 0.28 Å sideways from a site of Cl, with 3 Zr at 2.02 (×2) and 2.18 Å. From it, that site's other neighbours are 3 N at 2.68 (×2) and 2.90 Å. Of the host's atoms, these have drawn together: N–N from 2.70 to 1.55 Å. Of the host's atoms, these have drawn apart: N–Zr from 2.13 to 2.58 Å."}], "run_times": ["r²SCAN+rVV10 single point in our DFT code (72 atoms): 18 s on 4 vCPUs (AMD EPYC).", "r²SCAN+rVV10 rough relaxations of the search, up to eight in turn, in our DFT code, 17 runs (72 atoms): 63 to 1,388 s each on 4 vCPUs (AMD EPYC, Intel Xeon).", "relaxations with a learned potential, and not DFT (72 atoms): 12 s on one shared H100.", "relaxations with the learned potential PET-MAD, and not DFT (72 atoms): 139 s on 16 vCPUs (Intel Xeon).", "r²SCAN+rVV10 single point in our DFT code, 7 runs (162 atoms): 46 to 333 s each on 16 vCPUs (AMD EPYC, Intel Xeon).", "r²SCAN+rVV10 relaxation in our DFT code, 7 runs (162 atoms): 81 to 704 s each on 16 vCPUs (AMD EPYC, Intel Xeon, Intel Xeon 6975P-C).", "HSE06 single point in our DFT code (162 atoms): 19 s on one H200.", "HSE06 relaxation in our DFT code, 8 runs (162 atoms): 363 to 1,715 s each on 16 vCPUs (AMD EPYC 9755, Intel Xeon).", "HSE06 relaxation in our DFT code, 3 runs (162 atoms): 14 to 20 s each on one H200.", "HSE06 search for a lower electronic state in our DFT code, in which at least one calculation stopped for want of memory, 4 runs (162 atoms): 1,880 to 5,445 s each on 16 vCPUs (AMD EPYC, Intel Xeon).", "HSE06 search for a lower electronic state in our DFT code, 4 runs (162 atoms): 789 to 1,063 s each on 60 vCPUs (AMD EPYC, Intel Xeon).", "r²SCAN+rVV10 search for a lower electronic state in our DFT code, 5 runs (162 atoms): 228 to 875 s each on 16 vCPUs (AMD EPYC, AMD EPYC 9755, Intel Xeon).", "screened hybrid single point in our DFT code (162 atoms): 34 s on one H200.", "screened hybrid single point with a search for a lower electronic state in our DFT code, 5 runs (162 atoms): 1,876 to 4,158 s each on 32 vCPUs (AMD EPYC, AMD EPYC 9755, Intel Xeon).", "rev-vdW-DF2 single point in our DFT code (162 atoms): 36 s on 16 vCPUs (AMD EPYC).", "rev-vdW-DF2 relaxation with a search for a lower electronic state in our DFT code, 5 runs (162 atoms): 99 to 567 s each on 16 vCPUs (AMD EPYC, Intel Xeon).", "r²SCAN+rVV10 spin–orbit single point in our DFT code (162 atoms): 17 s on one H200.", "r²SCAN+rVV10 spin–orbit single point with a search for a lower electronic state in our DFT code, 5 runs (162 atoms): 290 to 1,327 s each on 32 vCPUs (AMD EPYC, AMD EPYC 9755, Intel Xeon).", "r²SCAN+rVV10 single point in our DFT code (288 atoms): 102 s on 32 vCPUs (AMD EPYC).", "r²SCAN+rVV10 relaxation in our DFT code, 5 runs (288 atoms): 134 to 779 s each on 32 vCPUs (AMD EPYC, AMD EPYC 9755, Intel Xeon).", "HSE06 search for a lower electronic state in our DFT code (162 atoms): 5,369 s on 16 vCPUs (Intel Xeon)."]}